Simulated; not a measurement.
{"fragment": "CH3CHC", "formula": "C3H4", "face": "Pt(111)", "about": "Part of a network of reactions for the thermal atomic layer deposition of Pt on itself. The slab was cut from the crystal at rev-vdW-DF2's lattice (a = 3.954 Å), and is 6.8 Å thick, with its lowest 50% of atoms held. In rev-vdW-DF2's tests of this slab with Cl, CO and an adatom, a finer k-mesh than the energies' moved an energy of adsorption by up to 0.02 eV (1.5%), a wider cell (where the site was the same) by 0.03 eV (1.7%), and more held layers by 0.04 eV (2.7%), where the percentages are of those energies' mean size.", "method": "Plane-wave PAW DFT. rev-vdW-DF2 made the structures and vibrations, from starts that learned potentials proposed, and r²SCAN+rVV10, optB88-vdW and RPBE are single points on those structures. optB88-vdW is close kin to rev-vdW-DF2, so their agreement shows little, and RPBE has no dispersion, so it binds large fragments too weakly. A star marks what is adsorbed. Each fragment is alone in its cell on a clean face, where a film that grows is crowded and rough. Energies are electronic, with no zero-point energy unless they say so. The slab is Pt76, with its lowest 38 atoms held, in a cell of 1.29 nm² by 25 Å, with a dipole correction. Its k-mesh is 2×2 shifted for structures and 3×3 shifted for energies, which are extrapolated from a Gaussian smearing of 0.2 eV. Each energy had a search for lower electronic states. rev-vdW-DF2's also tested for a magnet, and the other methods have spin only where it found one. Free molecules and solids were relaxed in rev-vdW-DF2 too, in cells and meshes of their own, and each method has one cutoff for them and the slab. Atoms count as bonded within 1.22 times the sum of their covalent radii plus 0.1 Å, and hollows of different stacking aren't told apart. Wavenumbers are with the slab held still, so by the reduced mass the stretch of a bond to one of its atoms is too low, by up to about half where that atom is much the lighter.", "search": "The learned potential PET-MAD relaxed 112 starts, which were made by docking it at random sites. It then tried 64 changes to the lowest. Another learned potential relaxed 144 more starts. DFT relaxed 2 of the proposed structures.", "known_errors": ["Against 9 binding energies of H, O and small molecules on Ru, Rh and Ir, derived from measurements, the mean absolute error was 0.33 eV (29% of the mean size) in rev-vdW-DF2, 0.49 (43%) in r²SCAN+rVV10, 0.33 (29%) in optB88-vdW and 0.29 (25%) in RPBE. In rev-vdW-DF2, all of them were too strong. RPBE's error is mostly that of NH₃ and two alkanes, which it binds too weakly or not at all. In rev-vdW-DF2, 7 differences between them of over 0.2 eV (0.61 on average) were 25% off, and 100% had the right sign. So rev-vdW-DF2 missed our pass mark (0.2 eV and 25%, with differences under 50% off and 85% right in sign). Trends between faces are barely tested. No measured case had a halogen, a precursor or a large ligand, or was on Mo or a compound.", "A random 75 early fragments were searched again, about three times as hard and from another seed. In rev-vdW-DF2 that found a state over 0.1 eV lower (3% of a mean formation energy) in 6 of them, by at most 0.8 eV. The larger ones among them had had about 50 to 65 starts on PET-MAD, where later ones have 112."], "formation_energy_eV": {"reaction": "3 CH4(g) → CH3CHC* + 4 H2(g)", "rev-vdW-DF2": 1.97, "r²SCAN+rVV10": 2.01, "optB88-vdW": 2.04, "RPBE": 3.06, "range": "1.09 eV, 48% of their mean size (0.07 eV without RPBE)", "signs": "agree"}, "in_rev-vdW-DF2": {"bonded": "C to 3 Pt; C to 1 Pt", "bonds_to_the_slab_Å": {"C1–Pt(s)": [1.98, 1.98, 2.1], "C2–Pt(s)": [2.23]}, "own_bonds_Å": {"C1–C2": 1.41, "C2–H3": 1.1, "C2–C4": 1.5, "C4–H5": 1.1, "C4–H6": 1.1, "C4–H7": 1.1}, "bader_charge_e": -0.07, "bader_charges_e": {"C1": -0.24, "C2": -0.02, "H3": 0.07, "C4": 0.04, "H5": 0.03, "H6": 0.03, "H7": 0.03}, "work_function_eV": {"clean": 5.95, "with_it": 5.39}, "d_band_centre_of_the_bonded_atoms_when_clean_eV": -2.18, "largest_move_of_a_slab_atom_Å": 0.23, "wavenumbers_cm-1": "107 129 190 287 318 417 453 613 839 911 1003 1058 1207 1342 1356 1409 1427 2916 2977 3008 3020", "poses_and_their_eV_above_it_on_the_structures_mesh": [["C to 3 Pt; C to 1 Pt", 0.0], ["C to 3 Pt; C to 1 Pt", 0.23]], "structure_Å": "C1 0.00 0.00 1.17; C2 -0.61 0.77 2.19; H3 -1.53 0.35 2.61; C4 0.13 1.73 3.07; H5 0.44 1.21 3.99; H6 1.03 2.13 2.57; H7 -0.52 2.57 3.36; Pt(s) -0.68 -1.54 0.11; Pt(s) -1.10 1.46 0.12; Pt(s) 1.66 0.20 0.12"}, "run_times": ["a search for a fragment's poses with the learned potential PET-MAD (83 atoms): 442 s on 16 vCPUs (AMD EPYC).", "relaxations with a learned potential, and not DFT (83 atoms): 16 s on one shared H100.", "rev-vdW-DF2 relaxation of a slab, 3 runs (76 to 83 atoms): 85 to 173 s each on 16 vCPUs (AMD EPYC, Intel Xeon).", "rev-vdW-DF2 single point on a slab, with a search for lower electronic states, 3 runs (76 to 83 atoms): 26 to 1,008 s each on 16 vCPUs (AMD EPYC, Intel Xeon).", "r²SCAN+rVV10 single point on a slab, with a search for lower electronic states, 2 runs (76 to 83 atoms): 201 to 508 s each on 16 vCPUs (AMD EPYC, Intel Xeon).", "optB88-vdW single point on a slab, with a search for lower electronic states, 2 runs (76 to 83 atoms): 106 to 220 s each on 16 vCPUs (AMD EPYC, Intel Xeon).", "RPBE single point on a slab, with a search for lower electronic states, 2 runs (76 to 83 atoms): 88 to 97 s each on 16 vCPUs (Intel Xeon).", "rev-vdW-DF2 force constants of an adsorbate by finite differences in the DFT code, 2 runs (83 atoms): 446 to 1,128 s each on 16 vCPUs (Intel Xeon)."]}